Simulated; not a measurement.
{"formula": "NdAsS", "space_group": "Pnma", "property": "orbital make-up of the electronic states", "method": {"name": "r²SCAN, with Löwdin's projections of the states", "program": "our DFT code", "known_error": "In our tests on 61 crystals, our DFT code and VASP agreed within 0.05 eV on a centre and 1 point on a share nine times in ten, but another choice of orbitals often changes a share by 10 to 60% of itself, and typically moves a centre by 0.1 eV, or by 0.3 for an early metal's d and 0.7 for a metal's p."}, "notes": ["Our DFT code projects the states on free atoms' orbitals, made orthogonal by Löwdin's method, and our own script averages over energy, so counts and shares are approximate.", "A shell's centre is the mean energy of the middle 80% of its filled states, over all its element's atoms, and its marks are the means around their 10% and 90% points. Its count includes its share of the bonds, so a formally empty shell has one too.", "Energies are from the Fermi level, and states are counted down to −17 eV. A shell may have gaps between its marks, so its centre is a mean and needn't be a level. Weight in a distant band can pull a mark far out, and the centre too.", "Densities of states are of both spins, and are converged to about 5%, except beside narrow peaks and in dips. Those at the Fermi level are averaged over about 0.1 eV, so beside a steep edge they take in its tail.", "The rest of the states lies in shells that aren't named, such as most elements' outer s, or in no orbital, as between the atoms. Most metals' empty p shells aren't projected on, so their neighbours' counts and shares take in part of that weight.", "The d shell of Nd is wide enough to take in part of the neighbours' states, so its weight in the filled states and at the Fermi level can be too high.", "The remaining notes are on the crystal's structure and ground state.", "Nd is calculated as trivalent, with its 4f electrons held in the core, so their moment and levels are left out. Its PAW file is pslibrary's, regenerated with an added f projector that was set by agreement with VASP."], "caution": "The crystal's structure or ground state is in some doubt; see the notes after the results.", "values": {"filled_shells": {"Nd 5d": {"electrons_per_atom": 1.9, "centre_eV": null, "lower_mark_eV": null, "upper_mark_eV": -1.2}, "As 4s": {"electrons_per_atom": 1.7, "centre_eV": -10.68, "lower_mark_eV": -13.1, "upper_mark_eV": -5.6}, "As 4p": {"electrons_per_atom": 3.4, "centre_eV": -2.95, "lower_mark_eV": null, "upper_mark_eV": -1.0}, "S 3p": {"electrons_per_atom": 4.7, "centre_eV": -2.93, "lower_mark_eV": -4.3, "upper_mark_eV": -1.6}}, "states_at_the_fermi_level_per_eV_per_atom": 0.005, "mean_states_per_eV_per_atom_in_ranges_from_the_fermi_level": {"−1.5 to 0 eV": 0.33, "−0.3 to 0 eV": 0.004, "0 to 0.3 eV": 0.009, "0 to 1.5 eV": 0.14}, "shares_at_the_fermi_level_percent": {"As 4p": 41, "Nd 5d": 32, "As 4s": 15, "S 3p": 7, "the rest": 4}, "states_at_the_fermi_level_per_eV_per_atom_of_its_element": {"Nd 5d": 0.004, "As 4s": 0.002, "As 4p": 0.006, "S 3p": 0.001}}, "structure": {"cell": {"a": 17.553, "b": 3.91, "c": 3.979}, "sites": [["Nd", "4c", 0.1454, 0.25, 0.2312], ["As", "4c", 0.0018, 0.25, 0.7067], ["S", "4c", 0.3132, 0.25, 0.2339]], "relaxed_in": "r²SCAN", "starting_structure": "a calculated one from the Materials Project"}, "ground_state": {"method": "r²SCAN", "program": "our DFT code", "energy_above_hull_meV_per_atom": 0, "magnetic_order_without_4f_moments": "none"}, "notes_on_the_results": {"notes": ["Part of Nd 5d lies far down, among the s bands, which pull its lower mark down to −11.2 eV, and can pull its centre too, which comes out at −3.66 eV, so neither is given as a value.", "Part of As 4p lies far down, among the s bands, which pull its lower mark down to −7.2 eV, so that isn't given as a value.", "Within 1.5 eV of the Fermi level the density of states, per eV and atom and averaged over about 0.1 eV, is highest (0.67) at the lower end of that range. Unaveraged, it is under 0.002, as in a gap or a very light band, from about −0.13 to +0.17 eV.", "The remaining notes are on the crystal's structure and ground state.", "The ground state's bands, in r²SCAN, touch or overlap only slightly, and that functional can close a real gap."]}, "run_times": {"this_property": ["Our DFT code, r²SCAN single point with density of states (12 atoms, 192 k-points, 1,156-point k-mesh for the density of states): 63 s on 16 vCPUs (AMD EPYC)."]}}